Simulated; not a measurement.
{"formula": "Na3HoI6", "space_group": "C2", "property": "band gap", "method": {"name": "HSE06, without phonons or spin–orbit coupling, but for the values that name the coupling", "program": "our DFT code"}, "notes": ["Real 4f levels can lie within the gap, and absorb light below it.", "Coordinates of k are in the reciprocal axes of the conventional cell.", "The remaining notes are on the crystal's structure and ground state.", "Ho is calculated as trivalent, with its 4f electrons held in the core, so their moment and levels are left out. Its PAW file is pslibrary's, regenerated with an added f projector that was set by agreement with VASP.", "The ground state's values with spin–orbit coupling are our DFT code's without it, plus the changes that VASP finds in r²SCAN, since our DFT code can't add it with our PAW files that hold 4f electrons in the core."], "caution": "The crystal's structure or ground state is in some doubt; see the notes after the results.", "values": {"band_gap_eV": 4.34, "gap_type": "indirect", "valence_top_at": "Γ", "conduction_bottom_at": "zone-boundary point k = (0, 1, 0)", "least_direct_gap_eV": 4.41, "least_direct_gap_at": "zone-boundary point k = (0, 1, 0)", "band_gap_with_spin_orbit_eV": 3.99, "least_direct_gap_with_spin_orbit_eV": 4.23}, "structure": {"cell": {"a": 7.739, "b": 13.327, "c": 7.681, "beta": 110.08}, "sites": [["Na", "2a", 0, 0, 0], ["Na", "2a", 0, 0.3352, 0], ["Na", "2b", 0, 0.4965, 0.5], ["Ho", "2a", 0, 0.6681, 0], ["I", "4c", 0.2429, 0.5094, 0.2466], ["I", "4c", 0.2359, 0.6678, 0.7584], ["I", "4c", 0.2425, 0.8264, 0.2462]], "relaxed_in": "r²SCAN+rVV10", "starting_structure": "a calculated one, made by putting other elements into a structure from the Materials Project or the Crystallography Open Database and relaxing it with the learned potential PET-OMat"}, "ground_state": {"method": "r²SCAN+rVV10", "program": "our DFT code", "energy_above_hull_meV_per_atom": 10, "band_gap_eV": 3.75, "band_gap_with_spin_orbit_eV": 3.41, "magnetic_order_without_4f_moments": "none"}, "notes_on_the_results": {"notes": ["The gap with spin–orbit coupling is HSE06's, less the 0.35 eV that the coupling takes from the gap in VASP's r²SCAN on this structure. That is only an estimate, and may be too wide, since VASP's band edges weren't searched for. The least direct gap with it is estimated in the same way. The coupling can't be added in our DFT code, since our PAW files with 4f electrons in the core are only scalar-relativistic.", "The remaining notes are on the crystal's structure and ground state.", "Learned potentials relaxed some other structures of this formula and put them higher, and DFT didn't calculate them, so one may still be lower.", "The ground state's band edges weren't searched for again with spin–orbit coupling, so its gap with that may be too wide."], "on_the_method": {"known_error": "In our tests on ten ionic halides to which it gave 4 to 6 eV, HSE06 was 1.1 to 2.6 eV narrower than the measured band gap."}}, "run_times": {"this_property": ["Our DFT code, HSE06 single point with band energies (10 atoms, 20 k-points, bands at 4 k-points): 1.9 min on 16 vCPUs (Intel Xeon)."]}}